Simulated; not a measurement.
{"formula": "NaTl3Cu4Te2O12", "space_group": "C2/m", "property": "orbital make-up of the electronic states", "method": {"name": "r²SCAN+U (U = 3 eV on Cu), with Löwdin's projections of the states", "program": "our DFT code", "known_error": "In our tests on eleven compounds of Cr to Ni, VASP's U, which acts on other orbitals than our DFT code's, gave the d states 1 to 9 points more of the valence edge, in one made the lowest empty state another band's, and moved the d states' centre up by up to 0.4 eV and the anion's p down by up to 0.6 in the five where those were compared, while another choice of orbitals often changes a share by 10 to 60% of itself."}, "notes": ["Our DFT code projects the states on free atoms' orbitals, made orthogonal by Löwdin's method, and our own script averages over energy, so counts and shares are approximate.", "A shell's centre is the mean energy of the middle 80% of its filled states, over all its element's atoms, and its marks are the means around their 10% and 90% points. Its count includes its share of the bonds, so a formally empty shell has one too.", "What a shell has below the lowest energy that is counted, as in the 2s bands of N, O and F, is left out, so its count can be short.", "Energies are from the valence-band top, and states are counted down to −12 eV, or −17 for Tl 6s and Te 5s. A shell may have gaps between its marks, so its centre is a mean and needn't be a level. Weight in a distant band can pull a mark far out, and the centre too.", "The U lowers the filled states of the shell that it acts on and raises the empty ones, so these figures depend on its size.", "The shares of the highest filled and the lowest empty state are means over any states that are degenerate with them. Those within 0.3 eV can differ, since a flatter band nearby can outweigh that state.", "The rest of the states lies in shells that aren't named, such as most elements' outer s, or in no orbital, as between the atoms. Most metals' empty p shells aren't projected on, so their neighbours' counts and shares take in part of that weight.", "These states are calculated without spin–orbit coupling, which would split Te 5p and Tl 6p.", "The remaining notes are on the crystal's structure and ground state.", "In our tests on ten oxides and oxychlorides of divalent Cu, the gap in r²SCAN with a U missed measured ones by 0.4 eV on average, and was from 1.0 too narrow to 0.4 too wide.", "r²SCAN+U can choose the wrong magnetic order, or give one to a crystal that really has none.", "Where Cu is beyond divalent, the gap and the moments can be false: r²SCAN with a U gave both to LaCuO₃, whose films are paramagnetic metals (Wang et al., arXiv:2504.07369, 2025)."], "caution": "The crystal's structure or ground state is in some doubt; see the notes after the results.", "values": {"filled_shells": {"Tl 6s": {"electrons_per_atom": 1.8, "centre_eV": -3.39, "lower_mark_eV": -5.9, "upper_mark_eV": -0.4}, "Tl 6p": {"electrons_per_atom": 0.7, "centre_eV": -3.14, "lower_mark_eV": -5.9, "upper_mark_eV": -0.8}, "Cu 3d": {"electrons_per_atom": 9.2, "centre_eV": -3.38, "lower_mark_eV": -5.5, "upper_mark_eV": -1.4}, "Te 5s": {"electrons_per_atom": 0.7, "centre_eV": -9.68, "lower_mark_eV": -10.1, "upper_mark_eV": -7.9}, "Te 5p": {"electrons_per_atom": 1.3, "centre_eV": -5.6, "lower_mark_eV": -6.5, "upper_mark_eV": -3.2}, "O 2p": {"electrons_per_atom": 5.0, "centre_eV": -2.93, "lower_mark_eV": -6.1, "upper_mark_eV": -0.7}}, "shares_within_0.3_eV_of_the_valence_band_top_percent": {"O 2p": 69, "Cu 3d": 15, "Tl 6s": 12, "Tl 6p": 2, "the rest": 2}, "shares_within_0.3_eV_of_the_conduction_band_bottom_percent": {"Cu 3d": 63, "O 2p": 26, "Tl 6p": 3, "Te 5p": 1, "Tl 6s": 1, "Te 5s": 1, "the rest": 5}, "shares_of_the_highest_filled_state_percent": {"O 2p": 62, "Tl 6s": 22, "Cu 3d": 11, "Tl 6p": 3, "the rest": 2}, "shares_of_the_lowest_empty_state_percent": {"Cu 3d": 65, "O 2p": 19, "Tl 6p": 6, "Te 5p": 1, "Te 5s": 1, "the rest": 7}}, "structure": {"cell": {"a": 12.986, "b": 9.369, "c": 5.233, "beta": 104.46}, "sites": [["Na", "2a", 0, 0, 0], ["Tl", "2b", 0, 0.5, 0], ["Tl", "4h", 0, 0.2509, 0.5], ["Cu", "8j", 0.2366, 0.1641, 0.2582], ["Te", "4i", 0.2135, 0, 0.7631], ["O", "4i", 0.1136, 0, 0.4332], ["O", "4i", 0.3051, 0, 0.1297], ["O", "8j", 0.1415, 0.1507, 0.9035], ["O", "8j", 0.1972, 0.3568, 0.353]], "relaxed_in": "r²SCAN+U (U = 3 eV on Cu)", "starting_structure": "a calculated one from the Materials Project"}, "ground_state": {"method": "r²SCAN+U", "program": "our DFT code", "energy_above_hull_meV_per_atom": 0, "magnetic_order": "antiferromagnetic"}, "notes_on_the_results": {"notes": ["The remaining notes are on the crystal's structure and ground state.", "The electrons with a U may settle in several states, and this is the lowest that a search found in this cell."]}, "run_times": {"this_property": ["Our DFT code, r²SCAN+U single point with density of states (44 atoms, 4×4×4 k-mesh, 8×8×8 k-mesh for the density of states, spin-polarised): 3.4 min on 16 vCPUs (AMD EPYC)."]}}